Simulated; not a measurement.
{"formula": "BaIr2Ge2", "space_group": "I4/mmm", "property": "relaxed structure and formation energy", "method": {"name": "r²SCAN", "program": "our DFT code", "known_error": "On alloys and other crystals with few anions or none in our tests, it missed measured formation enthalpies by 0.05 eV per atom and volumes by 1.5% on average. Its competing phases and elements may have used one too. Put on one zero, their energies agreed within 0.13 meV per atom in nine of ten, but about one magnetic run in fifty ended in another state."}, "notes": ["A learned potential took the relaxation's first steps, and DFT finished it. No distortion of lower symmetry was looked for, except any that an order of spins or orbitals brings, so the crystal may be unstable against one.", "The values with spin–orbit coupling rest on a further run, with no atom moved. All the others leave it out. In our tests on six compounds, our DFT code and VASP differed by 0.01 eV per atom on average in the coupling's effect on the formation energy.", "The hull is built from a list of measured and predicted phases of these elements, in the same method. Most of those were relaxed by a learned potential and then loosely by DFT, which in a few left the potential's cell as it was.", "In our tests the cohesive energies of 22 transition metals missed by 0.4 eV per atom on average, and a compound carries its elements' errors in proportion.", "The states at the Fermi level are averaged over about 0.1 eV.", "The formation energy is relative to bcc Ba, fcc Ir and diamond Ge."], "caution": "Some of these results are doubtful; see the notes after them.", "structure": {"cell": {"a": 4.192, "c": 12.153}, "sites": [["Ba", "2a", 0, 0, 0], ["Ir", "4d", 0, 0.5, 0.25], ["Ge", "4e", 0, 0, 0.3541]], "relaxed_in": "r²SCAN", "before_relaxation": {"source": "a calculated one from the Open Quantum Materials Database", "space_group": "I4/mmm", "cell": {"a": 4.235, "c": 12.064}, "sites": [["Ba", "2a", 0, 0, 0], ["Ir", "4d", 0, 0.5, 0.25], ["Ge", "4e", 0, 0, 0.357]]}}, "values": {"formation_energy_eV_per_atom": -0.696, "energy_above_hull_meV_per_atom": 0, "cohesive_energy_eV_per_atom": 5.5, "band_gap_eV": 0.0, "states_at_fermi_level_per_eV_per_atom": 0.2, "unenhanced_sommerfeld_coefficient_mJ_per_K2_per_mol_of_atoms": 0.48, "density_g_per_cm3": 10.38, "volume_Å3_per_atom": 21.35, "magnetic_order": "none", "formation_energy_with_spin_orbit_eV_per_atom": -0.673, "band_gap_with_spin_orbit_eV": 0.0, "states_at_fermi_level_with_spin_orbit_per_eV_per_atom": 0.21, "dimensions_of_bonding": 3, "is_polar": false, "nearest_neighbours_Å": {"Ir–Ge": 2.45, "Ba–Ge": 3.45}, "neighbours": {"Ba": "8 Ge at 3.45 Å and 8 Ir at 3.69 Å", "Ir": "4 Ge at 2.45 Å, 4 Ir at 2.96 Å and 4 Ba at 3.69 Å", "Ge": "4 Ir at 2.45 Å and 4 Ba at 3.45 Å"}, "shortest_distances_of_other_pairs_Å": {"Ge–Ge": 3.55}, "lowest_mixture_of_other_formulas": [{"formula": "Ba2Ir4Ge5", "space_group": "Cmcm", "share_of_atoms": 0.88, "formation_energy_eV_per_atom": -0.64, "structure_is_from": "the Materials Project"}, {"formula": "BaIr2", "space_group": "P4_332", "share_of_atoms": 0.12, "formation_energy_eV_per_atom": -0.362, "structure_is_by_analogy": true}], "energy_above_that_mixture_meV_per_atom": -90}, "notes_on_the_results": {"notes": ["Another structure of this formula, one built by analogy with a form of BaIr₂Si₂, in space group P2_1/c, lies 5 meV per atom below the crystal, which counts as a tie, and its volume is about 3% larger.", "The relaxed crystal is itself among the listed phases, one built by analogy with a form of BaRh₂Ge₂.", "No lower state came from starting with parallel spins.", "Its electrons could fill whole bands, but these overlap the next by at least 1.58 eV."]}, "run_times": {"relaxation_and_ground_state": ["The learned potential PET-MAD, first guess at the structure, which DFT may not use (5 atoms): 14 s on 4 vCPUs (AMD EPYC).", "Our DFT code, r²SCAN single point, 5 runs (5 atoms): from 9 s (288 k-points, spin-polarised, light settings) to 16 s (800 k-points) on 4 vCPUs (AMD EPYC), summing to 57 s.", "Our DFT code, r²SCAN relaxation (5 atoms, 400 k-points, 6 steps): 17 s on 4 vCPUs (AMD EPYC).", "Our DFT code, r²SCAN single point with band energies (5 atoms, 400 k-points, bands at 184 k-points): 18 s on 4 vCPUs (AMD EPYC).", "Our DFT code, r²SCAN single point with density of states (5 atoms, 243 k-points, 1,944-point k-mesh for the density of states): 14 s on 4 vCPUs (AMD EPYC).", "Our DFT code, r²SCAN+SOC single point with density of states (5 atoms, 243 k-points, 1,944-point k-mesh for the density of states): 17 s on 16 vCPUs (AMD EPYC).", "Together these used 13 vCPU-minutes."]}}